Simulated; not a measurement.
{"formula": "LaHoPdTe3", "space_group": "P2_1/m", "property": "orbital make-up of the electronic states", "method": {"name": "r²SCAN+rVV10, with Löwdin's projections of the states", "program": "our DFT code", "known_error": "In our tests on 61 crystals, our DFT code and VASP agreed within 0.05 eV on a centre and 1 point on a share nine times in ten, but another choice of orbitals often changes a share by 10 to 60% of itself, and typically moves a centre by 0.1 eV, or by 0.3 for an early metal's d and 0.7 for a metal's p."}, "notes": ["Our DFT code projects the states on free atoms' orbitals, made orthogonal by Löwdin's method, and our own script averages over energy, so counts and shares are approximate.", "A shell's centre is the mean energy of the middle 80% of its filled states, over all its element's atoms, and its marks are the means around their 10% and 90% points. Its count includes its share of the bonds, so a formally empty shell has one too.", "Energies are from the Fermi level, and states are counted down to −12 eV, or −17 for La 5d, Ho 5d, Te 5s and Te 5p. A shell may have gaps between its marks, so its centre is a mean and needn't be a level. Weight in a distant band can pull a mark far out, and the centre too.", "Densities of states are of both spins, and are converged to about 5%, except beside narrow peaks and in dips. Those at the Fermi level are averaged over about 0.1 eV, so beside a steep edge they take in its tail.", "The rest of the states lies in shells that aren't named, such as most elements' outer s, or in no orbital, as between the atoms. Most metals' empty p shells aren't projected on, so their neighbours' counts and shares take in part of that weight.", "The d shells of La and Ho are wide enough to take in part of the neighbours' states, so their weight in the filled states and at the Fermi level can be too high.", "The f shell of La is empty in the free atom, so its count is mixed in from other states, and its weight in the filled states and at the Fermi level depends much on the projection.", "These states are calculated without spin–orbit coupling, which would split Te 5p.", "The remaining notes are on the crystal's structure and ground state.", "Ho is calculated as trivalent, with its 4f electrons held in the core, so their moment and levels are left out. Its PAW file is pslibrary's, regenerated with an added f projector that was set by agreement with VASP.", "The ground state's values with spin–orbit coupling are our DFT code's without it, plus the changes that VASP finds in r²SCAN, since our DFT code can't add it with our PAW files that hold 4f electrons in the core."], "caution": "The crystal's structure or ground state is in some doubt; see the notes after the results.", "values": {"filled_shells": {"La 5d": {"electrons_per_atom": 2.0, "centre_eV": null, "lower_mark_eV": null, "upper_mark_eV": -0.9}, "La 4f": {"electrons_per_atom": 0.2, "centre_eV": -2.01, "lower_mark_eV": -4.7, "upper_mark_eV": -0.6}, "Ho 5d": {"electrons_per_atom": 2.0, "centre_eV": null, "lower_mark_eV": null, "upper_mark_eV": -1.2}, "Pd 4d": {"electrons_per_atom": 9.4, "centre_eV": -2.46, "lower_mark_eV": -4.2, "upper_mark_eV": -1.0}, "Te 5s": {"electrons_per_atom": 1.7, "centre_eV": -11.51, "lower_mark_eV": -11.9, "upper_mark_eV": -10.0}, "Te 5p": {"electrons_per_atom": 4.4, "centre_eV": -3.17, "lower_mark_eV": -4.7, "upper_mark_eV": -1.2}}, "states_at_the_fermi_level_per_eV_per_atom": 0.036, "mean_states_per_eV_per_atom_in_ranges_from_the_fermi_level": {"−1.5 to 0 eV": 0.54, "−0.3 to 0 eV": 0.081, "0 to 0.3 eV": 0.036, "0 to 1.5 eV": 0.28}, "shares_at_the_fermi_level_percent": {"Te 5p": 34, "Pd 4d": 23, "La 5d": 18, "Ho 5d": 17, "La 4f": 5, "the rest": 4}, "states_at_the_fermi_level_per_eV_per_atom_of_its_element": {"La 5d": 0.039, "La 4f": 0.01, "Ho 5d": 0.036, "Pd 4d": 0.049, "Te 5s": 0.0, "Te 5p": 0.024}}, "structure": {"cell": {"a": 8.183, "b": 4.273, "c": 10.154, "beta": 102.97}, "sites": [["La", "2e", 0.2057, 0.25, 0.2941], ["Ho", "2e", 0.6856, 0.25, 0.1753], ["Pd", "2e", 0.0827, 0.25, 0.5943], ["Te", "2e", 0.0695, 0.25, 0.8585], ["Te", "2e", 0.5871, 0.25, 0.8566], ["Te", "2e", 0.7258, 0.25, 0.4691]], "relaxed_in": "r²SCAN+rVV10", "starting_structure": "a calculated one from the Alexandria database"}, "ground_state": {"method": "r²SCAN+rVV10", "program": "our DFT code", "energy_above_hull_meV_per_atom": 0, "magnetic_order_without_4f_moments": "none"}, "notes_on_the_results": {"notes": ["Part of La 5d lies far down, among the s bands, which pull its lower mark down to −9.0 eV, and can pull its centre too, which comes out at −3.25 eV, so neither is given as a value.", "Part of Ho 5d lies far down, among the s bands, which pull its lower mark down to −9.6 eV, and can pull its centre too, which comes out at −3.44 eV, so neither is given as a value.", "Within 1.5 eV of the Fermi level the density of states, per eV and atom and averaged over about 0.1 eV, is highest (1.09) at the upper end of that range. Within 1.5 eV of the Fermi level it is lowest (0.026) at +0.05 eV.", "The remaining notes are on the crystal's structure and ground state.", "The ground state's bands, in r²SCAN+rVV10, touch or overlap only slightly, and that functional can close a real gap."]}, "run_times": {"this_property": ["Our DFT code, r²SCAN+rVV10 single point with density of states (12 atoms, 160 k-points, 945-point k-mesh for the density of states): 8.7 min on 16 vCPUs (Intel Xeon)."]}}